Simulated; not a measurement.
{"formula": "Eu3ThAl8", "space_group": "R3m", "property": "relaxed structure and formation energy", "method": {"name": "r²SCAN", "program": "our DFT code", "known_error": "On alloys and other crystals with few anions or none in our tests, it missed measured formation enthalpies by 0.05 eV per atom and volumes by 1.5% on average. Its competing phases and elements may have used any of our builds. Put on one zero, their energies agreed within 0.13 meV per atom in nine of ten, but about one magnetic run in fifty ended in another state."}, "notes": ["A learned potential took the relaxation's first steps, and DFT finished it. No distortion of lower symmetry was looked for, except any that an order of spins or orbitals brings, so the crystal may be unstable against one.", "The values with spin–orbit coupling rest on a further run, with no atom moved and the spins started along c. All the others leave it out. In our tests on ThN and ThTe, the coupling raised the formation energy by 0.01 eV per atom in our DFT code, but by 0.06 and 0.03 in VASP.", "The hull is built from a list of measured and predicted phases of these elements, in the same method. Most of those were relaxed by a learned potential and then loosely by DFT, which in a few left the potential's cell as it was.", "In our tests the cohesive energies of Th to Cm missed by up to 1 eV per atom.", "The states at the Fermi level are averaged over about 0.1 eV.", "A label such as Eu1 counts that element's sites, in the structure's order.", "Our list of phases has no other structure of this formula, so none was compared.", "r²SCAN puts Eu's filled 4f levels too high, which narrows the gap of a compound of divalent Eu or closes it, and its volume can be 5% too small.", "Thorium has no stable isotope, so this crystal is radioactive.", "r²SCAN can choose the wrong magnetic order in a metal."], "structure": {"cell": {"a": 5.677, "c": 27.78}, "sites": [["Eu", "3a", 0, 0, 0], ["Eu", "3a", 0, 0, 0.1243], ["Eu", "3a", 0, 0, 0.4983], ["Th", "3a", 0, 0, 0.624], ["Al", "3a", 0, 0, 0.3121], ["Al", "3a", 0, 0, 0.8111], ["Al", "9b", 0.166, 0.834, 0.8958], ["Al", "9b", 0.1675, 0.8325, 0.3943]], "relaxed_in": "r²SCAN", "before_relaxation": {"source": "a guess, made by putting other elements into another crystal's structure, and relaxing or resizing it with learned potentials", "space_group": "R3m", "cell": {"a": 5.688, "c": 27.81}, "sites": [["Eu", "3a", 0, 0, 0], ["Eu", "3a", 0, 0, 0.1242], ["Eu", "3a", 0, 0, 0.4976], ["Th", "3a", 0, 0, 0.6231], ["Al", "3a", 0, 0, 0.3113], ["Al", "3a", 0, 0, 0.8112], ["Al", "9b", 0.166, 0.834, 0.8958], ["Al", "9b", 0.1676, 0.8324, 0.3938]]}}, "values": {"formation_energy_eV_per_atom": -0.453, "energy_above_hull_meV_per_atom": 3, "cohesive_energy_eV_per_atom": 3.89, "band_gap_eV": 0.0, "states_at_fermi_level_per_eV_per_atom": 0.52, "unenhanced_sommerfeld_coefficient_mJ_per_K2_per_mol_of_atoms": 1.24, "density_g_per_cm3": 5.81, "volume_Å3_per_atom": 21.53, "magnetic_order": "ferrimagnetic", "kind_of_order_is_decided_in_this_method": true, "net_moment_μB_per_formula_unit": 7.41, "formation_energy_with_spin_orbit_eV_per_atom": -0.461, "band_gap_with_spin_orbit_eV": 0.0, "states_at_fermi_level_with_spin_orbit_per_eV_per_atom": 0.61, "dimensions_of_bonding": 3, "is_polar": true, "nearest_neighbours_Å": {"Al–Al": 2.82, "Eu–Al": 3.31, "Th–Al": 3.31}, "neighbours": {"Eu1": "12 Al (6 at 3.31, 3 at 3.32 and 3 at 3.33 Å), 1 Eu at 3.45 Å and 3 Th at 3.49 Å", "Eu2": "12 Al (3 at 3.32 and 9 at 3.34 Å) and 4 Eu (1 at 3.45 and 3 at 3.47 Å)", "Eu3": "12 Al (3 at 3.32, 3 at 3.33 and 6 at 3.35 Å), 3 Eu at 3.47 Å and 1 Th at 3.49 Å", "Th": "12 Al (9 at 3.31 and 3 at 3.33 Å) and 4 Eu at 3.49 Å", "Al1": "6 Al (3 at 2.82 and 3 at 2.83 Å), 3 Eu at 3.33 Å and 3 Th at 3.33 Å [icosahedron]", "Al2": "6 Al (3 at 2.83 and 3 at 2.86 Å) and 6 Eu (3 at 3.32 and 3 at 3.33 Å) [icosahedron]", "Al3": "6 Al (3 at 2.83, 2 at 2.85 and 1 at 2.86 Å), 2 Th at 3.31 Å and 4 Eu (1 at 3.32, 1 at 3.34 and 2 at 3.35 Å) [icosahedron]", "Al4": "6 Al (3 at 2.82, 1 at 2.83 and 2 at 2.85 Å), 5 Eu (2 at 3.31, 1 at 3.32 and 2 at 3.34 Å) and 1 Th at 3.31 Å [icosahedron]"}, "lowest_mixture_of_other_formulas": [{"formula": "EuAl2", "space_group": "Fd-3m", "share_of_atoms": 0.75, "formation_energy_eV_per_atom": -0.442, "structure_is_from": "the Materials Project"}, {"formula": "ThAl2", "space_group": "P6/mmm", "share_of_atoms": 0.25, "formation_energy_eV_per_atom": -0.5, "structure_is_from": "the Materials Project"}], "energy_above_that_mixture_meV_per_atom": 3}, "notes_on_the_results": {"notes": ["The formation energy is relative to distorted bcc Eu (antiferromagnetic in r²SCAN), fcc Th and fcc Al.", "The relaxed crystal is itself among the listed phases, one built by analogy with a form of Tb₃DyAl₈."]}, "run_times": {"relaxation_and_ground_state": ["The learned potential PET-OMat, first guess at the structure, which DFT may not use (12 atoms): 9 s on 4 vCPUs (Intel Xeon).", "Our DFT code, r²SCAN single point, 5 runs (12 atoms, spin-polarised): from 17 s (196 k-points, light settings) to 40 s (32 k-points) on 4 vCPUs, summing to 1.8 min.", "Our DFT code, r²SCAN single point, 17 runs (spin-polarised): from 8 s (12 atoms, 256 k-points, light settings) to 52 s (24 atoms, 128 k-points, light settings) on 16 vCPUs, summing to 7.3 min.", "Our DFT code, r²SCAN relaxation (12 atoms, 196 k-points, spin-polarised, 4 steps): 19 s on 16 vCPUs (Intel Xeon).", "Our DFT code, r²SCAN single point with band energies (12 atoms, 392 k-points, bands at 98 k-points, spin-polarised): 22 s on 16 vCPUs (AMD EPYC).", "Our DFT code, r²SCAN single point with density of states (12 atoms, 108 k-points, 864-point k-mesh for the density of states, spin-polarised): 13 s on 16 vCPUs (AMD EPYC).", "Our DFT code, r²SCAN+SOC single point with density of states (12 atoms, 108 k-points, 864-point k-mesh for the density of states): 93 s on 16 vCPUs (Intel Xeon).", "Together these used 2.7 vCPU-hours."]}}